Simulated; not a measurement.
{"formula": "K2TiO3", "space_group": "Cmcm", "property": "point defect", "of": {"defect": "Cr on Ti's site"}, "method": {"name": "HSE06 supercell at one k-point, with the atoms held where r²SCAN left them after a search in PBEsol, and corrected for its size", "program": "VASP 6.6.1, with our DFT code for the band gap and the permittivities, and pydefect 0.10.1 for the correction", "known_error": "Twelve levels of V to Ni in five semiconductors, none an oxide or halide, lay 0.2 eV too near the valence band on average and up to 0.75."}, "notes": ["Charges from +2 to −2 were calculated, in a supercell of 72 atoms whose images lie 10.0 Å apart. There, at one mean-value k-point, away from Γ, VASP relaxed 29 defect structures with PBEsol, and then, with r²SCAN, the best at each charge that the defect held. A relaxation stops, often at its first step in the second functional, once it is predicted to gain under 4 meV more in the first or 8 meV in the second, and that gain is counted. One that runs out of steps may have up to 50 meV left. The size correction (after Kumagai and Oba) uses a static permittivity of 7 to 24 by axis.", "VASP then ran HSE06 on five of the defect's structures and on the perfect cell, with the atoms held. Those are the states that were stable in r²SCAN or might become so, with any other spin that lay lowest in PBEsol but that neither of the two could hold, and the hybrid hasn't tested any other charge. The valence-band top is the perfect cell's highest level, moved by r²SCAN's step from its k-point to the true top, and the gap of 5.2 eV is HSE06's by our DFT code.", "Only the nearest neighbours are listed, so longer bonds may be left out.", "The remaining notes are on the crystal's structure and ground state.", "In a wide-gap oxide of Ti, V, Nb, Ta, Mo or W, the gap in r²SCAN is typically 0 to 15% below the measured edge of absorption, by our tests."], "caution": "Some of these results are doubtful; see the notes after them.", "values": {"host_band_gap_eV": 5.19, "stable_charges": [2, 1, 0, -1], "further_charges_may_be_stable": true, "transition_levels": [{"charges": "+2/+1", "above_valence_band_eV": 0.01, "below_conduction_band_eV": 5.18}, {"charges": "+1/0", "above_valence_band_eV": 2.22, "below_conduction_band_eV": 2.97}, {"charges": "0/-1", "above_valence_band_eV": 3.76, "below_conduction_band_eV": 1.43}]}, "structure": {"cell": {"a": 10.029, "b": 6.955, "c": 5.446}, "sites": [["K", "8g", 0.1624, 0.1482, 0.25], ["Ti", "4c", 0, 0.5852, 0.25], ["O", "4c", 0, 0.8379, 0.25], ["O", "8e", 0.3737, 0, 0]], "relaxed_in": "r²SCAN", "starting_structure": "a calculated one from the Materials Project"}, "ground_state": {"method": "r²SCAN", "program": "our DFT code", "energy_above_hull_meV_per_atom": 0, "magnetic_order": "none"}, "notes_on_the_results": {"notes": ["As the Fermi level rises through the gap, the defect's charge goes from +2 to +1, then 0, then −1. (+2/+1) lies 0.01 eV above the valence-band top and 5.18 eV below the conduction-band bottom. (+1/0) lies 2.22 eV above the valence-band top and 2.97 eV below the conduction-band bottom. (0/−1) lies 3.76 eV above the valence-band top and 1.43 eV below the conduction-band bottom.", "Counting from the valence-band top, the study from r²SCAN's energies, in the same gap, has (+2/+1) at 0.52 eV; (+1/0) at 2.57 eV; (0/−1) at 3.99 eV.", "At a charge of +2, it has 5 O at 1.63 to 1.79 Å, where Ti had 5 O at 1.76 to 1.95 Å. At a charge of +1, with one unpaired electron and 87% of the atoms' spin on one Cr, it has 5 O at 1.64 to 1.85 Å, where Ti had 5 O at 1.76 to 1.95 Å. At a charge of 0, with two unpaired electrons and 93% of the atoms' spin on one Cr, it has 5 O at 1.73 to 1.99 Å, where Ti had 5 O at 1.76 to 1.95 Å. At a charge of −1, with three unpaired electrons and 96% of the atoms' spin on one Cr, it has 5 O at 1.84 to 1.98 Å, where Ti had 5 O at 1.76 to 1.95 Å.", "At a charge of −2 the run of a structure that isn't among the stable ones in r²SCAN didn't finish soundly, and is left out.", "At a charge of +2 and 0 at least one starting structure didn't settle, or rearranged the whole cell, and is left out. Where Cr has a partly filled d or f shell, its levels are less sure, since its structures and spins come from semilocal functionals, and a hybrid too can misplace such a shell. That near the valence-band top, and at so high a charge, (+2/+1) may not lie in the gap at all, given the error of the correction for the cell's size.", "In the study in r²SCAN, the last hole at a charge of +2 is bound hardly more deeply, if at all, than one that traps itself in the perfect crystal, which gains 0.72 eV with its self-interaction avoided. So it may belong or pass to the host, and that charge may not be stable. In such a compound of Ti, HSE06's gap may be too wide as well as too narrow, and the levels' depths err with it."]}, "run_times": {"this_property": ["Our DFT code, r²SCAN single point (12 atoms, 75 k-points): 8 s on 4 vCPUs (AMD EPYC).", "Our DFT code, HSE06 single point with band energies (12 atoms, 36 k-points, bands at 2 k-points): 36 s on 16 vCPUs (AMD EPYC).", "Our DFT code, r²SCAN single point with band energies (12 atoms, 90 k-points, bands at 4 k-points): 8 s on 4 vCPUs (AMD EPYC).", "Our DFT code, r²SCAN DFPT Γ-point phonons, permittivity and Born charges with their ground state (12 atoms, 75 k-points, further k-points of its own for the field's response): 27 s on 16 vCPUs (AMD EPYC).", "pydefect, finite-size charge corrections, 28 runs: 2 to 4 s each on 4 vCPUs, summing to 62 s.", "Its runs, timed or not, include those on the perfect crystal, and the semilocal search for the defect's structures."]}}